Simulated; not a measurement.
{"formula": "PdS", "space_group": "P4_2/m", "property": "point defect", "of": {"defect": "Nd on Pd's site", "site": ["Pd", "4j", 0.4681, 0.2573, 0]}, "method": {"name": "HSE06 supercell at one k-point, with the atoms held where r²SCAN left them after a search in PBEsol, and corrected for its size, with the 4f electrons of Nd held in the core, as many as Nd³⁺ has", "program": "VASP 6.6.1, with our DFT code for the band gap and the permittivities, and pydefect 0.10.1 for the correction", "known_error": "This sort of defect wasn't checked systematically, but donors' levels deeper than 0.1 eV were 0.3 eV from measured ones on average, and anion vacancies' 0.5 eV; any level at which the 4f shell of Nd gains or loses an electron is missing, and so is any charge that needs one."}, "notes": ["A DX centre isn't ruled out, since the search has missed that deep state of charge −1 in other such donors. Only the nearest neighbours are listed, so longer bonds may be left out.", "A shallow level's depth isn't the hybrid's own, since the model takes its mass and permittivity from the study in r²SCAN."], "caution": "Some of these results are doubtful; see the notes after them.", "structure": {"cell": {"a": 6.474, "c": 6.636}, "sites": [["Pd", "2c", 0, 0.5, 0], ["Pd", "2e", 0, 0, 0.25], ["Pd", "4j", 0.4681, 0.2573, 0], ["S", "8k", 0.193, 0.3079, 0.2287]], "relaxed_in": "r²SCAN", "starting_structure": "a measured one from the Crystallography Open Database"}, "values": {"host_band_gap_eV": 0.85, "stable_charges": [1, 0], "transition_levels": [{"charges": "+1/0", "above_valence_band_eV": 0.83, "below_conduction_band_eV": 0.02, "kind": "shallow donor"}]}, "ground_state": {"method": "r²SCAN", "program": "our DFT code", "energy_above_hull_meV_per_atom": 0, "magnetic_order": "none"}, "notes_on_the_results": {"notes": ["Charges from +1 to −1 were calculated, in a supercell of 64 atoms whose images lie 11.3 Å apart. There, at one mean-value k-point, away from Γ, VASP relaxed ten defect structures with PBEsol, and then, with r²SCAN, the best at each charge that the defect held. A relaxation stops, often at its first step in the second functional, once it is predicted to gain under 4 meV more in the first or 8 meV in the second, and that gain is counted. One that runs out of steps may have up to 50 meV left. The size correction (after Kumagai and Oba) uses a static permittivity of 18 to 20 by axis, from our DFT code's perturbation theory with r²SCAN. That functional gives this crystal a direct gap of only 0.29 eV, so the permittivity is a rough one, from a coarse k-mesh that avoids the points of high symmetry. Of three sites it is on the one that is lowest at a charge of +1, by 0.03 and 0.29 eV in PBEsol. Its other charges were started only there, and on another site its levels may differ.", "VASP then ran HSE06 on two of the defect's structures and on the perfect cell, with the atoms held. Those are the states that were stable in r²SCAN or might become so, and the hybrid hasn't tested any other charge. The valence-band top is the perfect cell's highest level, moved by r²SCAN's step from its k-point to the true top, and the gap of 0.9 eV is HSE06's by our DFT code.", "As the Fermi level rises through the gap, the defect's charge goes from +1 to 0. (+1/0) is shallow: no deeper state of its electron was found, and a hydrogen-like model with a calculated band mass of 0.41 free-electron masses binds it by roughly 0.016 eV. No negative state was found to be stable in the gap.", "Counting from the valence-band top, the study from r²SCAN's energies, in the same gap, has (+1/0) shallow, about 0.016 eV from the conduction-band bottom by a hydrogen-like model.", "At a charge of +1, it has 6 S at 2.69 to 3.22 Å and 2 Pd at 2.72 to 3.26 Å, where Pd had 4 S at 2.36 Å, and lies 0.8 Å off the site.", "The 4f electrons of Nd are held in the core, so any band edge, level or trapping that they would bring is left out. This method can miss carriers that trap themselves on low-spin Co in its oxides, so it may miss one on Pd here, and a shallow level may in truth be deep.", "The remaining notes are on the crystal's structure and ground state.", "In r²SCAN, a gap as narrow as this crystal's is often half the real one, or less."]}, "run_times": {"this_property": ["Our DFT code, r²SCAN single point (16 atoms, 36 k-points): 7 s on 4 vCPUs (Intel Xeon 6975P-C).", "Our DFT code, HSE06 single point with band energies (16 atoms, 54 k-points, bands at 4 k-points): 82 s on 16 vCPUs (AMD EPYC).", "Our DFT code, HSE06 single point (16 atoms, 54 k-points): 77 s on 16 vCPUs (Intel Xeon).", "Our DFT code, r²SCAN single point with band energies (16 atoms, 5×5×5 k-mesh, bands at 4 k-points): 16 s on 4 vCPUs (Intel Xeon Platinum 8488C).", "Our DFT code, r²SCAN DFPT permittivity and Born charges with their ground state (16 atoms, 32 k-points): 11 min on 4 vCPUs (Intel Xeon Platinum 8488C).", "Our DFT code, r²SCAN DFPT Γ-point phonons with their ground state (16 atoms, 32 k-points): 68 min on 4 vCPUs (Intel Xeon Platinum 8259CL).", "pydefect, finite-size charge corrections, 10 runs: 2 to 4 s each on 4 vCPUs, summing to 30 s.", "Its runs, timed or not, include those on the perfect crystal, and the semilocal search for the defect's structures."]}}